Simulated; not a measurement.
{"formula": "Y6As2PTe3", "space_group": "C2/m", "property": "optical response and colour of a metal", "method": {"name": "r²SCAN+rVV10", "program": "dft", "known_error": "In our tests on 21 metals, its reflectance near 633 nm missed the measured one by 4 percentage points in the median, but by 19 to 28 in copper, TiN and AuAl₂, and in an earlier test by 38 in VN."}, "notes": ["The spectrum is that of independent particles, without local fields or spin–orbit coupling. The free electrons' damping isn't calculated, but taken as 0.1 eV. The transitions between bands are smeared by 0.1 eV, and their lifetimes, which would smooth peaks and dips, are left out.", "A reflectance is a flat surface's at normal incidence, and the colour is that of its mirror reflection in daylight. They and ε are means over polarisations. The film is free-standing and has that mean ε, and the sunlight is AM1.5G. The sphere is far smaller than the wavelength, and a value for a range is a mean over photon energy. The dip is the lowest clear local minimum from 390 to 750 nm, and its place is only rough.", "The lowest plasmon is taken as the first energy at which ε₁ rises through zero with an ε₂ under 2, or under 5 if that zero is sharp. The strongest peak of energy loss can lie far higher. Over 8 eV ε₁ often grazes zero, so the plasmon can be many eV wide, and another zero could have counted. Its energy hasn't been tested against measurement."], "structure": {"cell": {"a": 18.505, "b": 4.156, "c": 8.522, "beta": 105.25}, "sites": [["Y", "4i", 0.1552, 0, 0.0963], ["Y", "4i", 0.173, 0, 0.5646], ["Y", "4i", 0.4944, 0, 0.7768], ["As", "4i", 0.3335, 0, 0.6675], ["P", "2a", 0, 0, 0], ["Te", "2c", 0, 0, 0.5], ["Te", "4i", 0.3317, 0, 0.1667]], "relaxed_in": "r²SCAN+rVV10", "starting_structure": "a calculated one from the Alexandria database"}, "values": {"unscreened_plasma_energy_of_free_electrons_eV": 3.29, "least_unscreened_plasma_energy_over_polarisations_eV": 2.41, "polarisation_of_plasmon_and_onset": "in the direction in which the crystal conducts best", "lowest_plasmon_eV": 16.24, "interband_onset_eV": null, "reflectance_percent": {"450 nm": 29, "550 nm": 26, "633 nm": 24, "650 nm": 23}, "permittivity_at_633_nm": {"ε1": 5.8, "ε2": 4.5}, "dip_in_reflectance": {"wavelength_nm": 700, "reflectance_percent": 20}, "interband_ε2": {"0.5 eV": 17, "0.75 eV": 6.2, "1 eV": 2.8, "1.25 eV": 1.8, "1.5 eV": 6.6, "2 eV": 4.5, "3 eV": 7.2, "5 eV": 10}, "colour_CIELAB": {"L*": 58, "a*": -1, "b*": -5, "C*": 5}, "sunlight_absorbed_by_an_opaque_piece_percent": 61, "daylight_through_a_10_nm_film_percent": 57, "width_of_hyperbolic_range_eV": 0.48, "absorption_of_a_small_sphere_in_water_um2_per_um3": {"400 to 700 nm": 10, "700 to 1350 nm": 15}, "mean_interband_ε2_from_800_to_2500_nm": 5.3}, "ground_state": {"method": "r²SCAN+rVV10", "program": "dft", "energy_above_hull_meV_per_atom": 12, "magnetic_order": "none"}, "notes_on_the_results": {"notes": ["The free electrons' plasma energy is 3.29 eV (3.9 along b, 3.4 at 42° from a and 2.4 at 27° from c). The plasmon is given for light polarised in the direction in which the crystal conducts best. That polarisation's ε₁ first rises through zero at 1.44 eV, but with an ε₂ of 2.7 that is too damped to count as a plasmon. With such a loss a zero counts only if its width is under a fifth of its energy, and this one's width is 0.40 eV. The lowest zero that is sharp, or has little loss, is the plasmon at 16.24 eV.", "Up to 8 eV, the mean ε₂ of the transitions between bands has local peaks of 7.1 at 1.6 eV and 11 at 4.6 eV. For light polarised in the direction in which the crystal conducts best, the ε₂ of the transitions between bands is already over 1 at 0.3 eV, the lowest energy that is looked at, so no onset is given. A clear window, in which it stays under 1 just above the plasmon, is looked for only where the plasmon lies under 5 eV.", "At 633 nm, depending on the polarisation, the reflectance runs from 20 to 30%, a contrast of 9 points by the unrounded values.", "Between 0.5 and 5 eV, a small sphere of it in water absorbs with its most prominent peak at 1.30 eV, where its cross-section for each volume is 38 μm² per μm³ and ε is −3.1 + 2.2i for the polarisation that absorbs most. The sphere's plasmon needs ε₁ near −3.5 and a small ε₂.", "From 0.87 eV to 1.35 eV the crystal is hyperbolic: ε₁ is negative for one polarisation and positive for another, and in both larger in size than ε₂. The loss matters least at 0.96 eV, where ε is −15 + 4.9i along b and 4.8 + 1.6i at 35° from c. Its lower end is set by the positive ε₁, and just beyond it ε is 1.8 + 2.1i at 35° from c. Its upper end is set by the negative ε₁, and just beyond it ε is −2.4 + 2.5i at 52° from a."]}, "run_times": {"this_property": ["r²SCAN+rVV10 single point with independent-particle optics (12 atoms, 192 k-points, 96-point k-mesh for the optics, 193 bands, k·p interpolation between the k-points): 56 s on 16 vCPUs (AMD EPYC)."]}}